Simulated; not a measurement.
{"material": "amorphous Al₆₁Ca₁₇B₁₄Si₈ oxide", "nominal_atomic_percent": {"Al": 24.85, "B": 5.7, "Ca": 6.92, "O": 59.27, "Si": 3.26}, "how_its_cells_were_made": "The learned potential PET-MAD-S 1.6 cooled 6 melts of about 98 atoms (starting temperature 3500 to 4100 K) at 97 to 110 K/ps, with its pressure corrected to DFT's, to 45% of their starting temperature, and then to 300 K in a few ps. VASP, in r²SCAN+rVV10 without spin, then relaxed each glass's atoms and volume at 0 K. Springs kept the hot anions from pairing. So fast a quench leaves more disorder than a real glass has, and the composition may really crystallise or unmix.", "cell": "Number 1 of 6. One cell's values scatter about the glass's.", "atoms_in_the_cell": {"Al": 24, "B": 6, "Ca": 7, "O": 58, "Si": 3}, "structure": {"method": "A learned potential's quench, last relaxed in r²SCAN+rVV10 by our DFT code.", "cubic_cell_side_angstrom": 10.725, "positions_angstrom": {"Al": [[4.3, 1.29, 9.03], [10.08, 7.1, 0.72], [1.41, 1.46, 7.41], [5.22, 7.44, 0.55], [6.49, 10.27, 8.2], [6.52, 0.35, 3.13], [3.22, 4.89, 4.83], [2.29, 5.87, 0.42], [7.45, 8.19, 2.14], [8.35, 6.05, 4.13], [9.19, 10.48, 1.71], [0.68, 6.84, 8.7], [5.75, 5.28, 2.74], [0.8, 6.16, 3.26], [6.45, 7.25, 8.42], [7.23, 3.24, 2.54], [10.4, 3.74, 8.28], [9.15, 1.16, 6.98], [8.94, 6.21, 7.28], [8.29, 3.61, 5.73], [1.6, 9.12, 4.29], [3.82, 0.02, 6.52], [3.47, 7.21, 2.85], [6.41, 10.56, 0.41]], "B": [[8.85, 1.58, 4.06], [4.57, 7.03, 6.07], [3.03, 2.16, 5.12], [0.05, 8.22, 6.5], [3.66, 3.57, 10.45], [1.04, 0.19, 1.94]], "Ca": [[3.81, 5.49, 8.14], [8.65, 9.23, 4.89], [6.79, 4.9, 10.35], [1.03, 2.28, 0.04], [3.91, 2.15, 2.03], [9.32, 9.73, 9.34], [0.65, 2.78, 3.53]], "O": [[9.11, 8.39, 1.43], [7.67, 5.99, 8.43], [1.58, 4.91, 4.16], [9.63, 0.99, 3.01], [4.21, 8.78, 2.89], [10.72, 3.66, 1.6], [5.61, 10.42, 4.43], [1.03, 7.89, 7.34], [3.58, 6.92, 1.1], [3.17, 2.98, 4.07], [8.07, 3.39, 1.04], [4.23, 5.72, 3.51], [1.95, 7.5, 3.66], [5.2, 10.02, 7.11], [10.46, 7.72, 9.85], [9.1, 5.64, 0.52], [5.19, 2.31, 7.96], [1.82, 1.32, 1.97], [1.23, 2.94, 8.29], [6.63, 3.1, 5.89], [9.44, 7.83, 6.72], [5.04, 7.91, 5.14], [7.77, 9.9, 2.81], [5.58, 3.7, 2.03], [3.37, 6.38, 5.94], [7.22, 8.77, 8.67], [9.89, 6.38, 3.54], [2.94, 0.65, 7.95], [8.48, 5.38, 5.79], [1.12, 9.97, 2.91], [2.71, 4.13, 0.58], [5.38, 6.79, 7.12], [10.67, 0.55, 7.62], [7.5, 7.53, 3.8], [0.24, 8.99, 5.37], [8.78, 0.77, 5.29], [8.14, 0.07, 0.3], [9.24, 2.96, 4.39], [0.1, 0.05, 0.9], [9.24, 2.98, 7.13], [7.95, 0.41, 7.93], [1.85, 1.74, 5.67], [7.39, 1.8, 3.51], [0.92, 6.39, 1.43], [3.51, 2.17, 10.34], [6.3, 6.49, 1.59], [4.13, 4.06, 6.22], [5.62, 0.73, 1.7], [10.43, 5.49, 7.95], [5.36, 6.82, 9.7], [2.06, 6.12, 9.45], [5.54, 0.18, 9.63], [7.28, 4.77, 3.51], [3.14, 9.76, 5.13], [4.23, 1.6, 5.68], [9.87, 3.47, 9.91], [4.63, 4.25, 9.85], [6.2, 8.85, 0.9]], "Si": [[9.5, 4.07, 0.67], [4.58, 9.23, 4.37], [5.18, 2.84, 6.46]]}}, "density": {"method": "The volume that VASP's r²SCAN+rVV10 gave after the learned potential's quench.", "known_error": "It was 4% from the measured density (root mean square) in 45 oxide glasses and dense films.", "g_per_cm3": 2.7}, "thermal_conductivity": {"method": "Calculated by the harmonic theory of Allen and Feldman, in r²SCAN+rVV10 without spin, by our plane-wave PAW DFT code. That relaxed the cell's atoms again at its volume, to 0.003 eV/Å, and found its force constants by perturbation theory, at 500 eV and Γ. They were interpolated to 4×4×4 wavevectors, with the long-ranged forces of the Born charges. A mode's diffusivity sums its couplings to the others by the heat flux, and we gave that sum's delta function a Gaussian's standard deviation of 1.5 meV, which is four spacings of the lower half of the modes. The modes have Bose–Einstein statistics, and the structure is frozen at every temperature. Anharmonicity, the long free paths of sound waves, any electrons' heat and a film's interfaces are left out.", "known_error": "It usually reads low, and it failed its check on films. For about 55 bulk oxide glasses at room temperature, it gave a median 0.8 of the measured value, and 0.65 to 1.1 for eight in ten. About a quarter of those were measured as diffusivities, which we multiplied by our own heat capacities. For 19 oxide and nitride films the median was 0.8 too, but that range was 0.5 to 1.6, and it predicted the changes between one laboratory's films no better than assuming none. In–Zn and In–Ga–Zn oxides read 0.45 to 0.75, and no oxide of Hf or Zr could be checked. Other temperatures are nearly unchecked, and the cold values can be much lower still, as Si₃N₄'s was at 100 K.", "cautions": ["Some of these results are doubtful; see the notes after them."], "at_300_k_w_per_m_k": 1.01, "along_x_y_and_z_at_300_k_w_per_m_k": [1.03, 0.97, 1.04], "by_temperature_w_per_m_k": {"100 K": 0.483, "150 K": 0.692, "200 K": 0.837, "250 K": 0.938, "300 K": 1.01, "400 K": 1.1, "500 K": 1.16, "600 K": 1.19}, "notes_on_the_results": {"cautions": ["In this cell, some interpolated modes away from Γ are imaginary, and are left out."]}}, "dielectric_response": {"method": "Perturbation theory in r²SCAN+rVV10 by our DFT code, on a shifted 2×2×2 mesh, with the ions' part from the harmonic modes at Γ. One soft mode can dominate that part in a cell.", "known_error": "These weren't themselves checked against measurements. In 356 oxide cells both constants were a median 2% above those of a method in VASP, whose static constant erred by about 25% against measured oxides. That one was 1.6 to 1.8 times too high for five of nine films with much La or Zr, and only 0.4 to 0.6 of the four highest measured constants, those of Nb₂O₅, SrTa₂O₆, LaLuO₃ and a bismuth borate.", "electronic_dielectric_constant": 2.58, "static_dielectric_constant": 7.93, "mean_born_charges_e": {"Al": 2.63, "B": 2.11, "Ca": 2.36, "O": -1.75, "Si": 3.01}}, "run_times": ["r²SCAN+rVV10 relaxation, perturbation theory with a field and Allen–Feldman sums in our DFT code (98 atoms): 371 s on 16 vCPUs (AMD EPYC)."]}